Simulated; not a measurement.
{"formula": "Bi4Ti3O12", "space_group": "Pc", "property": "point defect", "of": {"defect": "interstitial Bi"}, "method": {"name": "r²SCAN supercell at one k-point, searched from several starting structures in PBEsol, corrected for its size, and set against HSE06's band edges", "program": "VASP 6.6.1, with our DFT code for the band edges and the permittivity, and pydefect 0.10.1 for the correction", "known_error": "This sort of defect wasn't checked systematically, but donors' levels deeper than 0.1 eV were 0.4 eV from measured ones on average, and anion vacancies' 0.6 eV; formation energies were 0.5 eV off for Schottky and Frenkel pairs, nearly all in halides, and a like calculation of neutral oxygen vacancies was 0.8 eV off."}, "notes": ["Charges from +5 to −1 were calculated, in a supercell of 152 atoms whose images lie 10.9 Å apart. There, at one mean-value k-point, away from Γ, VASP relaxed 27 defect structures with PBEsol, and then, with r²SCAN, the best at each charge that the defect held. A relaxation stops, often at its first step in the second functional, once it is predicted to gain under 4 meV more in the first or 8 meV in the second, and that gain is counted. One that runs out of steps may have up to 50 meV left. The size correction (after Kumagai and Oba) uses a static permittivity of 51 to 102 by axis.", "The remaining notes are on the crystal's structure and ground state.", "With spin–orbit coupling a gap in r²SCAN is usually too narrow, so it needn't be nearer the real one than the gap without."], "caution": "Some of these results are doubtful; see the notes after them.", "structure": {"cell": {"a": 16.789, "b": 5.41, "c": 5.464, "beta": 99.33}, "sites": [["Bi", "2a", 0, 0.227, 0], ["Bi", "2a", 0.154, 0.2712, 0.5815], ["Bi", "2a", 0.4459, 0.2464, 0.7437], ["Bi", "2a", 0.7114, 0.25, 0.8803], ["Ti", "2a", 0.3225, 0.2508, 0.2317], ["Ti", "2a", 0.5814, 0.2524, 0.3573], ["Ti", "2a", 0.8346, 0.252, 0.49], ["O", "2a", 0.0782, 0.4896, 0.8176], ["O", "2a", 0.0784, 0.01, 0.3177], ["O", "2a", 0.2183, 0.3041, 0.1861], ["O", "2a", 0.3347, 0.0352, 0.5378], ["O", "2a", 0.3584, 0.4838, 1.0006], ["O", "2a", 0.4656, 0.1856, 0.348], ["O", "2a", 0.5661, 0.4633, 0.6677], ["O", "2a", 0.6004, 0.0267, 0.1244], ["O", "2a", 0.6983, 0.3229, 0.4671], ["O", "2a", 0.8001, 0.0282, 0.2177], ["O", "2a", 0.8276, 0.4515, 0.8026], ["O", "2a", 0.9397, 0.191, 0.5527]], "relaxed_in": "r²SCAN", "starting_structure": "a calculated one from the Materials Project"}, "values": {"host_band_gap_eV": 3.83, "stable_charges": [5, 4, 3, 1, -1], "transition_levels": [{"charges": "+5/+4", "above_valence_band_eV": 1.09, "below_conduction_band_eV": 2.74}, {"charges": "+4/+3", "above_valence_band_eV": 1.17, "below_conduction_band_eV": 2.67}, {"charges": "+3/+1", "above_valence_band_eV": 2.85, "below_conduction_band_eV": 0.99}, {"charges": "+1/-1", "above_valence_band_eV": 3.31, "below_conduction_band_eV": 0.52}], "formation_energy_with_fermi_level_at_valence_band_top_eV": {"+5": -4.88, "+4": -3.79, "+3": -2.63, "+2": 0.61, "+1": 3.06, "0": 6.81, "-1": 9.69}, "formation_energy_with_fermi_level_in_mid_gap_eV": 3.12, "growth_for_these_energies": {"favours_the_defect": "most", "chemical_potentials_from_elements_at_0_K_eV": {"Bi": 0.0}, "in_equilibrium_with": ["elemental Bi"]}, "opposite_growth": {"chemical_potentials_from_elements_at_0_K_eV": {"Bi": -1.72}, "in_equilibrium_with": ["O₂ gas at 1000 K and 1 bar", "solid Bi₂Ti₄O₁₁ from the Materials Project"], "adds_to_formation_energy_eV": 1.72}, "unpaired_electrons": {"+5": 0, "+4": 1, "+3": 0, "+1": 0, "-1": 0}, "capture_of_a_carrier": {"charge_before": 1, "captures": "hole", "zero_phonon_line_eV": 2.45, "relaxation_energy_eV": 0.67, "mean_phonon_energy_meV": 53, "huang_rhys_factor": null, "classical_barrier_to_nonradiative_capture_eV": 1.19, "emission_peak_if_radiative_eV": 1.78, "emission_width_at_300_K_eV": 0.5}}, "ground_state": {"method": "r²SCAN", "program": "our DFT code", "energy_above_hull_meV_per_atom": 0, "magnetic_order": "none"}, "notes_on_the_results": {"notes": ["From another starting structure this defect rearranged the whole cell, so a lower form exists, its energies are upper limits, and its levels may be wrong.", "Aligned by the mean electrostatic potential, HSE06's valence-band top lies 0.55 eV below r²SCAN's, and its conduction-band bottom 0.50 eV above r²SCAN's, whose gap is 2.77 eV with the supercell's settings. These values leave out spin–orbit coupling, which narrows the ground state's gap by 0.13 eV. Unless it is said below, a deep level stays put while those edges move, so its depth changes by that edge's shift.", "The level (+3/+1) takes more than one electron at once (negative U), and there the charge +2 lies 0.40 eV higher. The level (+1/−1) takes more than one electron at once (negative U), and there the charge 0 lies 0.44 eV higher.", "At a charge of +3, it has 7 O at 2.27 to 2.71 Å, and one Bi atom has moved 1.1 Å away from it. At a charge of +4, with one unpaired electron and 70% of the atoms' spin on one Bi and four O, it has 5 O at 2.19 to 2.45 Å, and one Bi atom has moved 1.3 Å away from it. At a charge of +1, it has 4 O at 2.29 to 2.42 Å, and 2 Bi atoms have moved 0.6 to 0.8 Å away from it. At a charge of +5, it has 5 O at 2.05 to 2.11 Å, and one Bi atom has moved 1.5 Å away from it. At a charge of −1, it has 2 O at 2.19 to 2.56 Å and 1 Ti at 2.58 Å, and one O atom has moved 1.2 Å away from it.", "At a charge of +1 the defect can capture a hole from the valence-band top, which frees 2.45 eV. The atoms then move, by 5.3 amu^½ Å in mass-weighted distance, and give 0.67 eV to phonons, so the emission peaks at 1.78 eV. Of that relaxation, 0.21 eV is the correction for the cell's size, mostly for the ions' polarisation beyond it. The motion and its forces are only those within the cell. By the forces that set off that motion, the phonons' mean energy is 53 meV, and so the Huang–Rhys factor is 12. That makes the band 0.44 eV wide at half its height in the cold, and 0.50 eV at 300 K. The two states' parabolas cross 1.2 eV up, which is the classical barrier to capture without light. Any error in HSE06's gap passes into these energies. This capture is at the level (+2/+1), 2.45 eV above the valence-band top and 1.38 eV below the conduction-band bottom. That isn't among the levels above, since the state at a charge of +2 misses being stable by 0.40 eV where it comes nearest. In that state, with one unpaired electron and 42% of the atoms' spin on one Bi, it has 5 O at 2.23 to 2.71 Å, and 2 Bi atoms have moved 0.6 to 0.7 Å away from it. Stiff modes rule the phonons' mean energy, and far softer ones the atoms' motion, so that Huang–Rhys factor can't be trusted. The hole is taken from its band's edge, though by this method it first traps itself in this crystal, by 0.35 eV, which would lower the zero-phonon line by as much. In our tests in GaN, this method's emission peaks were 0.15 to 0.9 eV too low.", "At a charge of +5 at least one starting structure didn't settle, or rearranged the whole cell, and is left out. At a charge of +5 the correction for the cell's size is 1.0 eV. It takes the charge as a point, and hasn't been tested here at so high a charge, so what rests on that state is less sure than usual.", "O₂ is taken as no richer than at 1000 K and 1 bar, and all else is at 0 K. With the Fermi level less than 0.98 eV above the valence-band top its energy is below zero, so it would form until it had pushed the Fermi level back.", "The charge +4 is stable by only 0.04 eV, which is within this method's error, so it may not be stable at all. Each charge's spin was chosen at a k-point that splits degenerate levels, and in PBEsol unless another came close there, so a higher one may be the true one. Only its likeliest places were calculated, so a lower one may have been missed. Only the nearest neighbours are listed, so longer bonds may be left out. In such a compound of Bi and Ti, HSE06's gap may be too wide as well as too narrow, and the levels' depths err with it. The edges' error also passes into the formation energies of charged states, and of those with a shallow or localised carrier.", "The remaining notes are on the crystal's structure and ground state.", "The ground state's band edges weren't searched for again with spin–orbit coupling, so its gap with that may be too wide.", "Without spin–orbit coupling, a wide gap in r²SCAN of an oxide of Bi is typically within about 10% of the measured edge of absorption."]}, "run_times": {"this_property": ["Our DFT code, r²SCAN single point (38 atoms, 24 k-points): 41 s on 4 vCPUs (AMD EPYC).", "Our DFT code, HSE06 single point with band energies (38 atoms, 30 k-points, bands at 4 k-points): 5.2 min on 32 vCPUs (AMD EPYC).", "Our DFT code, r²SCAN single point with band energies (38 atoms, 50 k-points, bands at 4 k-points): 23 s on 16 vCPUs (AMD EPYC).", "Our DFT code, r²SCAN DFPT Γ-point phonons, permittivity and Born charges with their ground state (38 atoms, 40 k-points, further k-points of its own for the field's response): 6.8 min on 16 vCPUs (AMD EPYC).", "Our DFT code, r²SCAN DFPT Γ-point phonons with their ground state (38 atoms, 120 k-points): 25 min on 16 vCPUs (AMD EPYC).", "pydefect, finite-size charge corrections, 36 runs: 2 to 5 s each on 4 vCPUs, summing to 1.7 min.", "Its runs, timed or not, include those on the perfect crystal, and any on an element, but not those behind its hull of competing phases."]}}